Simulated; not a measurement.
{"formula": "MgZn2(AsO4)2", "space_group": "P2_1/c", "property": "electric field gradients and quadrupole couplings", "method": {"name": "r²SCAN", "program": "dft", "known_error": "In our tests on 74 crystals, 83 quadrupole couplings of various elements lay typically 10% from the measured ones, and within 25% four times in five, though small ones can be far off."}, "notes": ["The gradients are for atoms at rest. Vzz is the tensor's principal value of largest size. A coupling is the size of eQVzz/h, for the isotope's tabulated quadrupole moment Q (Stone, IAEA, INDC(NDS)-0833, 2021). A site's number counts its element's sites in the structure's order.", "The remaining notes are on the crystal's structure and ground state.", "The gap in r²SCAN is typically 20 to 30% too narrow, by our tests."], "structure": {"cell": {"a": 5.296, "b": 8.401, "c": 8.871, "beta": 119.76}, "sites": [["Mg", "2a", 0, 0, 0], ["Zn", "4e", 0.0175, 0.1388, 0.6127], ["As", "4e", 0.3536, 0.6939, 0.3062], ["O", "4e", 0.1762, 0.6278, 0.7436], ["O", "4e", 0.2132, 0.5668, 0.1357], ["O", "4e", 0.2753, 0.6365, 0.4595], ["O", "4e", 0.2847, 0.1982, 0.1155]], "relaxed_in": "r²SCAN", "starting_structure": "a calculated one from the Materials Project"}, "values": {"sites": {"Mg": {"Vzz_1e21_V_per_m2": -1.38, "asymmetry": 0.29, "isotope": "25Mg", "quadrupole_coupling_size_MHz": 6.63, "highest_NQR_line_MHz": 1.96}, "Zn": {"Vzz_1e21_V_per_m2": 3.88, "asymmetry": 0.64, "isotope": "67Zn", "quadrupole_coupling_size_MHz": 11.4, "highest_NQR_line_MHz": 3.22}, "As": {"Vzz_1e21_V_per_m2": -3.0, "asymmetry": 0.68, "Vzz_axis": "at 43° to its shortest bond (to O)", "isotope": "75As", "quadrupole_coupling_size_MHz": 22.6, "highest_NQR_line_MHz": 12.1}, "O1": {"Vzz_1e21_V_per_m2": 12.4, "asymmetry": 0.54, "isotope": "17O", "quadrupole_coupling_size_MHz": 7.65, "highest_NQR_line_MHz": 2.18}, "O2": {"Vzz_1e21_V_per_m2": 12.2, "asymmetry": 0.64, "isotope": "17O", "quadrupole_coupling_size_MHz": 7.53, "highest_NQR_line_MHz": 2.11}, "O3": {"Vzz_1e21_V_per_m2": 12.4, "asymmetry": 0.12, "isotope": "17O", "quadrupole_coupling_size_MHz": 7.7, "highest_NQR_line_MHz": 2.3}, "O4": {"Vzz_1e21_V_per_m2": 13.4, "asymmetry": 0.5, "isotope": "17O", "quadrupole_coupling_size_MHz": 8.32, "highest_NQR_line_MHz": 2.39}}}, "ground_state": {"method": "r²SCAN", "program": "dft", "energy_above_hull_meV_per_atom": 0, "magnetic_order": "none"}, "notes_on_the_results": {"notes": ["By Löwdin's projections, As's p orbital along the axis of Vzz holds 0.67 electrons, and the two across it 0.66 each on average. These counts move charge from anions to cations, so they compare only between sites with like neighbours, and to about 0.03 electron. In our tests an imbalance of under 0.2 electron followed the gradient poorly."]}, "run_times": {"this_property": ["r²SCAN single point with electric field gradients (26 atoms, 120 k-points): 11 s on 16 vCPUs (AMD EPYC).", "r²SCAN single point (26 atoms, 120 k-points): 27 s on 16 vCPUs (AMD EPYC).", "Together these used 10 vCPU-minutes."]}}